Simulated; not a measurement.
{"formula": "Rh2MnGe", "space_group": "Fm-3m", "property": "vacancy", "of": {"defect": "Ge vacancy", "ends_as": "Mn on Ge's site beside a vacancy of Mn", "charge": 0}, "method": {"name": "r²SCAN supercell, relaxed in a fixed cell", "program": "dft", "known_error": "In 25 pure metals the vacancy's energy was 0.3 eV from the measured one on average and up to 1.1 eV off; no alloy or metallic compound was checked, and of magnetic compounds only two oxides, whose O vacancies were 0.3 and 0.9 eV too high."}, "notes": ["It is in a ferromagnetic supercell of 64 atoms that repeats every 10.5 Å.", "In the compound the chemical potential of Ge is at most its element's, and wherever it is lower, the vacancy costs less by as much.", "The remaining notes are on the crystal's structure and ground state.", "r²SCAN can give a metal moments that are too large, or that the real one lacks, and can choose the wrong order."], "caution": "Some of these results are doubtful; see the notes after them.", "values": {"formation_energy_with_its_atom_put_in_its_element_eV": 0.97, "the_same_with_no_atom_moved_eV": 2.06, "element_as": "Ge (space group Fd-3m)", "change_of_net_moment_muB": -3.6}, "structure": {"cell": {"a": 6.036}, "sites": [["Rh", "8c", 0.25, 0.25, 0.25], ["Mn", "4a", 0, 0, 0], ["Ge", "4b", 0.5, 0.5, 0.5]], "relaxed_in": "r²SCAN", "starting_structure": "a calculated one from the Materials Project"}, "ground_state": {"method": "r²SCAN", "program": "dft", "energy_above_hull_meV_per_atom": 0, "magnetic_order": "ferromagnetic"}, "notes_on_the_results": {"notes": ["The energy with no atom moved is rough, since it adds the gain by relaxing as found on the relaxation's coarser k-points.", "Relaxing moves the nearest atoms: 8 Rh by 0.03 Å outwards; 6 Mn by 0.02 to 2.98 Å inwards. One Mn atom moves into the empty site and leaves its own, so the defect is an antisite beside a vacancy of Mn. The distances that shorten by 0.4 Å or more, to under 3.6 Å, are 4 Mn–Rh from 5.01 to 2.67 Å, 4 Mn–Mn from 4.27 to 2.99 Å and 1 Mn–Mn from 6.04 to 3.04 Å.", "The final run's finer k-points raised the vacancy's energy by 0.12 eV, which is included. A learned potential (PET-OMat) gave DFT its first guess, and found no other low minimum by pushing the atoms around this vacancy. The potential also relaxed nearby atoms of other elements into the empty site. Only its lowest result was a further starting structure for DFT, with one Mn moved in from 3.0 Å away. That led to the lowest form. A form with the site still empty could persist behind a barrier, which wasn't calculated. Such a search can miss a still lower form. Also relaxed: the same site from its first guess, 0.91 eV higher (its largest move is Mn's 0.05 Å)."]}, "run_times": {"this_property": ["The learned potential PET-OMat, relaxations of a supercell with a vacancy (63 atoms, 1 defect position): 35 s on 16 vCPUs (AMD EPYC).", "r²SCAN relaxation in a fixed cell (63 atoms, 3×3×3 k-mesh, spin-polarised, 3 steps): 32 s on 16 vCPUs (AMD EPYC).", "r²SCAN single point, 4 runs (spin-polarised): from 4 s (4 atoms, 432 k-points) to 12 min (63 atoms, 3×3×3 k-mesh) on 4 vCPUs (Intel Xeon), summing to 21 min.", "r²SCAN single point (63 atoms, 6×6×6 k-mesh, spin-polarised): 11 min on 16 vCPUs (Intel Xeon).", "r²SCAN single point, 2 runs (63 atoms, spin-polarised): 26 s (3×3×3 k-mesh) and 87 s (6×6×6 k-mesh) on 16 vCPUs (AMD EPYC).", "r²SCAN relaxation in a fixed cell, 2 runs (3×3×3 k-mesh, spin-polarised, 4 steps): 3.3 min (63 atoms) and 5.1 min (64 atoms) on 16 vCPUs (Intel Xeon).", "Together these used 7.4 vCPU-hours.", "Its runs, timed or not, include those on the perfect crystal, but not any shared ones behind its element's energy.", "Besides those, the learned potential PET-OMat, relaxations with an atom of another element moved into the empty site: 6 min on 16 vCPUs (AMD EPYC), for 64 vacancies at once."]}}